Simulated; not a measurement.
{"formula": "Li2Cr2Si4O11", "space_group": "P-1", "property": "magnetic ground state among collinear orders", "method": {"name": "r²SCAN+U (U = 1 eV on Cr)", "program": "dft", "known_error": "On oxides and halides with a U in our tests, it told rightly whether a magnet has a net moment or is an antiferromagnet in 158 of 184, missed measured ordered moments by 0.3 μB on average, and gave an order to 10 of 11 that really have none. Its competing phases and elements may have used any of our builds. Put on one zero, their energies agreed within 0.13 meV per atom in nine of ten, but about one magnetic run in fifty ended in another state."}, "notes": ["The moments are spins alone, and a site's is that within a sphere whose radius is about 0.4 of its atom's shortest bond.", "A label such as Cr1 counts that element's sites, in the structure's order.", "In our tests on oxides, the gap in r²SCAN with a U missed measured ones by 0.5 eV on average, and was about as often too wide as too narrow."], "caution": "Some of these results are doubtful; see the notes after them.", "structure": {"cell": {"a": 7.077, "b": 7.774, "c": 8.685, "alpha": 97.53, "beta": 103.1, "gamma": 109.86}, "sites": [["Li", "2i", 0.1308, 0.2798, 0.2084], ["Li", "2i", 0.3375, 0.7528, 0.8447], ["Cr", "2i", 0.1369, 0.8924, 0.5946], ["Cr", "2i", 0.3872, 0.1137, 0.3858], ["Si", "2i", 0.0167, 0.7133, 0.2114], ["Si", "2i", 0.2604, 0.113, 0.9648], ["Si", "2i", 0.2793, 0.4758, 0.6055], ["Si", "2i", 0.4485, 0.7116, 0.2296], ["O", "2i", 0.1051, 0.2328, 0.9471], ["O", "2i", 0.1138, 0.8928, 0.3602], ["O", "2i", 0.1496, 0.4632, 0.745], ["O", "2i", 0.1519, 0.3104, 0.4459], ["O", "2i", 0.1691, 0.913, 0.8368], ["O", "2i", 0.1937, 0.6416, 0.1691], ["O", "2i", 0.3238, 0.1103, 0.1507], ["O", "2i", 0.3315, 0.6873, 0.5867], ["O", "2i", 0.4298, 0.1007, 0.6277], ["O", "2i", 0.4803, 0.2495, 0.9331], ["O", "2i", 0.5011, 0.4599, 0.7059]], "relaxed_in": "r²SCAN+U (U = 1 eV on Cr)", "starting_structure": "a calculated one from the Materials Project"}, "values": {"magnetic_order": "antiferromagnetic", "kind_of_order_is_decided_in_this_method": true, "net_moment_μB_per_formula_unit": 0.0, "site_moments_μB": {"Cr1": [3.06, -3.06], "Cr2": [3.05, -3.05]}, "list_of_orders": [{"order": "the ground state's order (spins opposed in all of the Cr1–Cr2 pairs at 3.13 Å, none of the Cr2–Cr2 pairs at 3.37 Å, all of the Cr1–Cr1 pairs at 5.56 Å, none at 5.58 Å and none of the Cr1–Cr2 pairs at 6.50 Å)", "energy_meV_per_magnetic_atom": -19.2}, {"order": "spins opposed in all of the Cr1–Cr2 pairs at 3.13 Å, none of the Cr2–Cr2 pairs at 3.37 Å, none of the Cr1–Cr1 pairs at 5.56 Å, none at 5.58 Å and none of the Cr1–Cr2 pairs at 6.50 Å", "energy_meV_per_magnetic_atom": -19.1}, {"order": "spins opposed in all of the Cr1–Cr2 pairs at 3.13 Å, none of the Cr2–Cr2 pairs at 3.37 Å, all of the Cr1–Cr1 pairs at 5.56 Å, none at 5.58 Å and all of the Cr1–Cr2 pairs at 6.50 Å", "energy_meV_per_magnetic_atom": -19.0}, {"order": "parallel spins", "energy_meV_per_magnetic_atom": 0}]}, "ground_state": {"method": "r²SCAN+U", "program": "dft", "energy_above_hull_meV_per_atom": 51}, "notes_on_the_results": {"notes": ["By their coarse meshes of k-points, the list's energies can be several meV off.", "The lowest calculated mixture of competing phases rests on the fitted energy of Cr, with which that metal's compounds are usually off by 0.1 eV for each of its atoms, and seldom by over 0.3. Alloys and other metal-rich compounds of Cr are left out in r²SCAN+U, and one of them might lower the mixture.", "Spins are opposed in all of the Cr1–Cr2 pairs at 3.10 Å and in all of the Cr1–Cr1 pairs at 3.28 Å.", "This is the lowest state found from 34 collinear starts. The list's distances and energies, per Cr, are from rougher runs with fewer k-points, on the structure relaxed from parallel spins. With the two compared states relaxed and with the full k-points, this state lies 23 meV per Cr below parallel spins. The list leaves out further states, from −19.0 up.", "The electrons with a U may settle in several states, and this is the lowest that a search found in this cell."]}}